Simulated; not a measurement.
{"material": "MoSe₂ on WSe₂, antiparallel", "series": ["One layer on WSe₂, antiparallel, on a common lattice: the upper layer changes", "MoSe₂ on one layer, antiparallel, on a common lattice: the lower layer changes"], "method": "Plane-wave PAW DFT in VASP, with static nuclei and a dipole correction, for a free-standing stack. It's relaxed in r²SCAN+rVV10 at 380 eV and 12×12 k-points, and again in each of rev-vdW-DF2, optB86b-vdW and LDA, on that method's own lattice. The layers are strained to one lattice, at which their tensions cancel, so there is no moiré. HSE06-D3(BJ) gives single points on the r²SCAN+rVV10 structures, at 350 eV and 9×9 k-points. The RPA is a single point on PBEsol's orbitals at the r²SCAN+rVV10 structures, at 350 eV and 6×6 k-points in a cell 21 Å high, extrapolated from a response of up to 150 eV, without its long-wave term. Levels are generalised Kohn–Sham ones, on the mesh and the lines of symmetry, or for HSE06 on its mesh and at the main method's edges and valleys. Spin–orbit coupling is left out unless it's named, and starts with spin were tried in r²SCAN+rVV10. Each layer's type of structure is assumed, and it may never have been made in that form. The whole upper layer is shifted along the cell's long diagonal, and at each shift only its mean place in the plane is held. Each stacking keeps its symmetry, which in the hollows is threefold. Barriers and stresses are read from a Fourier series through those energies and slopes. Real bilayers switch by moving their walls, so the barrier gives no coercive field. The FFT grids are set by hand, so that compared runs share them, and VASP warns wherever one is under its accurate size.", "definitions": "In the eclipsed stacking the facing anions lie over each other, and the hollow ones are a third and two thirds of the cell's long diagonal from it. A stacking's letters are its planes' sites from the bottom, with capitals for the anions and a space between layers. Two layers are parallel if the sites run the same way from the first plane of each to its second. The binding energy is against the layers alone on the same lattice, per area of one interface, and a spacing is between the facing planes of atoms. The potential's step is the electrostatic potential in the vacuum above less that below, and so is positive where the dipole points up. An electron's vacuum level is that much higher below than above. The polarisation is the dipole per area, which is ε₀ times the step. The moved electrons are those that cross the middle of a gap as the layers are put together.", "known_errors": ["Against measurements, r²SCAN+rVV10's mean absolute error, as a share of their mean, is 16% for the steps of BN's and four dichalcogenides' parallel stacks of 2 to 6 layers (chiefly Wang et al., arXiv:2108.07659, and Cao et al., arXiv:2407.20303; 14 values, mostly too low; 18% in changes between like cases, with 13 of 16 the right way; mark met); 2.8% for a BN bilayer's steps up to 1.7 GPa (arXiv:2609.30491; 5 values, mostly too high; 13% in changes between like cases, with 10 of 10 the right way; mark met); 6% for the splittings at K between the layers of WSe₂ (2 values; 36% in changes between like cases, with 1 of 1 the right way; mark met); 7% for bilayers' shear modes (10 values, mostly too low; 29% in changes between like cases, with 4 of 4 the right way; mark met); 6% for their breathing modes (7 values, mostly too low; 48% in changes between like cases, with 5 of 5 the right way; mark met); 51% for a shear wall's width in WS₂ (Weston et al., arXiv:1911.12664, who don't define it; 1 value, too high; mark missed); 0.3% for hexagonal layers' lattice constants, against their bulk crystals' (11 values, mostly too high; 2.2% in changes between like cases, with 53 of 53 the right way; mark met); 1.6% for the distances between layers' middles, against their bulk crystals' (13 values, mostly too high; 3.4% in changes between like cases, with 67 of 67 the right way; mark met). The marks are our own, and were set beforehand.", "Barriers and binding energies weren't checked against measurements. In an early sample of these bilayers, the bridge's energy differs from the RPA's by 6% (40 cases, and 30% at worst) in r²SCAN+rVV10, and by 77% (40 cases, mostly above, and 124% at worst) in HSE06-D3(BJ). Neither the RPA nor HSE06-D3(BJ) has its own spacings, on which that energy depends steeply.", "The LDA has no long-range dispersion. Its binding energies in an early sample of bilayers differ from r²SCAN+rVV10's by 34% (144 cases, mostly below, and 50% at worst).", "In an early sample, Quantum ESPRESSO differs from VASP by 7% (47 cases, mostly below, and at worst −9.9 against +1.9 mV) in the step, and 11% (56 cases, mostly below, and 18% at worst) in the bridge's energy. Each such percentage is the sum of the differences' sizes over the sum of the values'. A later case can differ by more than the sample's worst.", "A Janus layer's own step differs between the codes through Quantum ESPRESSO's potentials, which were made for PBE. In one MoSSe layer its step is 11% under VASP's with PseudoDojo's and 5% over with SG15's, while harder potentials move VASP's by under 2%.", "Band edges and gaps weren't checked against measurements. These methods' gaps, HSE06's included, are usually under a free layer's quasiparticle gap."], "layers_from_the_bottom": [{"layer": "WSe₂", "structure": "trigonal prismatic (H)", "r²SCAN+rVV10": {"own_lattice_constant_A": 3.303, "strain_percent": -0.01, "size_of_its_own_step_V": 0.0}}, {"layer": "MoSe₂", "structure": "trigonal prismatic (H)", "r²SCAN+rVV10": {"own_lattice_constant_A": 3.302, "strain_percent": 0.01, "size_of_its_own_step_V": 0.0}}], "symmetry": "The two hollow stackings aren't related by symmetry, so they can differ in energy, and their dipoles needn't be opposite.", "lattice_constant_A": {"r²SCAN+rVV10": 3.303, "rev-vdW-DF2": 3.296, "optB86b-vdW": 3.294, "LDA": 3.248}, "binding_energy_in_the_lower_hollow_meV_per_A2": {"r²SCAN+rVV10": 21.78, "LDA": 13.66}, "stackings": {"first hollow": {"sites": "AbA BaB", "spacing_A": {"r²SCAN+rVV10": 3.262, "rev-vdW-DF2": 3.17, "optB86b-vdW": 3.18, "LDA": 3.055}, "potential's_step_mV": {"r²SCAN+rVV10": -34.9, "rev-vdW-DF2": -39.6, "optB86b-vdW": -39.2, "LDA": -44.8, "HSE06-D3(BJ)": -27.6}, "upward_force_left_on_the_upper_layer_eV_per_A_per_cell": {"HSE06-D3(BJ)": -0.161}, "electrons_moved_up_1e12_per_cm2": {"r²SCAN+rVV10": [1.03]}, "shear_mode_of_rigid_layers_per_cm": {"r²SCAN+rVV10": 16.0, "optB86b-vdW": 16.8, "LDA": 19.3}, "breathing_mode_of_rigid_layers_per_cm": {"r²SCAN+rVV10": 28.0, "rev-vdW-DF2": 29.0, "optB86b-vdW": 28.6, "LDA": 30.2}, "gap_eV": {"r²SCAN+rVV10": 1.314, "rev-vdW-DF2": 1.213, "rev-vdW-DF2 with spin–orbit coupling": 1.002, "optB86b-vdW": 1.236, "LDA": 1.156, "HSE06": 1.694}, "valence_and_conduction_edges_against_the_vacuum_above_eV": {"r²SCAN+rVV10": [-5.314, -4.001], "rev-vdW-DF2": [-5.316, -4.103], "rev-vdW-DF2 with spin–orbit coupling": [-5.132, -4.13], "optB86b-vdW": [-5.28, -4.044], "LDA": [-5.294, -4.137], "HSE06": [-5.502, -3.808]}, "their_places": {"r²SCAN+rVV10": ["Γ, with 59% and 41% on the layers from the bottom", "K, with 0% and 100% on the layers from the bottom"], "rev-vdW-DF2 with spin–orbit coupling": ["K, with 98% and 2% on the layers from the bottom", "0.53 of the way from Γ to K, with 39% and 61% on the layers from the bottom"], "HSE06": ["Γ, with 60% and 40% on the layers from the bottom", "K, with 0% and 100% on the layers from the bottom"]}}, "second hollow": {"sites": "AbA CbC", "energy_over_the_first_hollow_meV_per_cell": {"r²SCAN+rVV10": 21.45, "LDA": 36.03, "HSE06-D3(BJ)": 33.77, "RPA@PBEsol": 21.65}, "spacing_A": {"r²SCAN+rVV10": 3.363, "rev-vdW-DF2": 3.271, "optB86b-vdW": 3.287, "LDA": 3.206}, "potential's_step_mV": {"r²SCAN+rVV10": -33.1, "rev-vdW-DF2": -38.8, "optB86b-vdW": -38.0, "LDA": -41.5, "HSE06-D3(BJ)": -25.9}, "upward_force_left_on_the_upper_layer_eV_per_A_per_cell": {"HSE06-D3(BJ)": -0.147}, "electrons_moved_up_1e12_per_cm2": {"r²SCAN+rVV10": [0.96]}, "shear_mode_of_rigid_layers_per_cm": {"r²SCAN+rVV10": 10.9, "optB86b-vdW": 11.2, "LDA": 10.7}, "breathing_mode_of_rigid_layers_per_cm": {"r²SCAN+rVV10": 24.7, "rev-vdW-DF2": 25.1, "optB86b-vdW": 24.9, "LDA": 23.4}, "gap_eV": {"r²SCAN+rVV10": 1.347, "rev-vdW-DF2": 1.301, "rev-vdW-DF2 with spin–orbit coupling": 1.044, "optB86b-vdW": 1.306, "LDA": 1.303, "HSE06": 1.697}, "valence_and_conduction_edges_against_the_vacuum_above_eV": {"r²SCAN+rVV10": [-5.351, -4.004], "rev-vdW-DF2": [-5.358, -4.056], "rev-vdW-DF2 with spin–orbit coupling": [-5.123, -4.079], "optB86b-vdW": [-5.305, -3.998], "LDA": [-5.38, -4.077], "HSE06": [-5.508, -3.811]}, "their_places": {"r²SCAN+rVV10": ["Γ, with 60% and 40% on the layers from the bottom", "K, with 0% and 100% on the layers from the bottom"], "rev-vdW-DF2 with spin–orbit coupling": ["K, with 99% and 1% on the layers from the bottom", "0.56 of the way from Γ to K, with 36% and 64% on the layers from the bottom"], "HSE06": ["K, with 100% and 0% on the layers from the bottom", "K, with 0% and 100% on the layers from the bottom"]}}, "bridge": {"sites": "midway between the hollows", "energy_over_the_first_hollow_meV_per_cell": {"r²SCAN+rVV10": 23.1, "LDA": 32.86, "HSE06-D3(BJ)": 40.83, "RPA@PBEsol": 22.55}, "spacing_A": {"r²SCAN+rVV10": 3.401, "LDA": 3.245}, "potential's_step_mV": {"r²SCAN+rVV10": -30.6, "LDA": -37.7, "HSE06-D3(BJ)": -23.7}, "upward_force_left_on_the_upper_layer_eV_per_A_per_cell": {"HSE06-D3(BJ)": -0.145}}, "eclipsed": {"sites": "AbA AcA", "energy_over_the_first_hollow_meV_per_cell": {"r²SCAN+rVV10": 72.65, "LDA": 75.28, "HSE06-D3(BJ)": 138.09}, "spacing_A": {"r²SCAN+rVV10": 3.854, "rev-vdW-DF2": 3.756, "optB86b-vdW": 3.765, "LDA": 3.755}, "potential's_step_mV": {"r²SCAN+rVV10": -16.8, "rev-vdW-DF2": -20.2, "optB86b-vdW": -19.7, "LDA": -18.9, "HSE06-D3(BJ)": -10.8}, "upward_force_left_on_the_upper_layer_eV_per_A_per_cell": {"HSE06-D3(BJ)": -0.121}}}, "sliding_between_the_hollows": {"change_in_the_step_from_the_first_to_the_second_mV": {"r²SCAN+rVV10": 1.8, "rev-vdW-DF2": 0.8, "optB86b-vdW": 1.1, "LDA": 3.2, "HSE06-D3(BJ)": 1.7}, "half_the_change_in_polarisation_pC_per_m": {"r²SCAN+rVV10": 0.008, "rev-vdW-DF2": 0.004, "optB86b-vdW": 0.005, "LDA": 0.014, "HSE06-D3(BJ)": 0.008}, "methods_agree_on_that_change's_sign": "too small to tell in some", "methods_agree_on_the_lower_hollow": "yes", "barrier_from_the_lower_hollow_meV_per_cell": {"r²SCAN+rVV10": 25.41, "LDA": 38.31}, "barrier_from_the_lower_hollow_meV_per_A2": {"r²SCAN+rVV10": 2.69, "LDA": 4.192}, "barrier_from_the_higher_hollow_meV_per_cell": {"r²SCAN+rVV10": 3.97, "LDA": 2.28}, "largest_shear_stress_out_of_the_lower_hollow_MPa": {"r²SCAN+rVV10": 563.0, "LDA": 829.0}}, "r²SCAN+rVV10_along_the_long_diagonal": {"shift_from_the_eclipsed_stacking_A": [0.0, 0.953, 1.907, 2.384, 2.86, 3.337, 3.814, 4.767], "energy_meV_per_cell": [72.65, 46.45, 0.0, 10.6, 23.1, 24.82, 21.45, 50.76], "spacing_A": [3.854, 3.6, 3.262, 3.325, 3.401, 3.398, 3.363, 3.623], "potential's_step_mV": [-16.8, -23.4, -34.9, -32.5, -30.6, -31.6, -33.1, -23.4]}, "second_code": {"method": "rev-vdW-DF2 in Quantum ESPRESSO, with PseudoDojo's norm-conserving potentials at 90 Ry, on VASP's structures", "bridge's_energy_over_the_first_hollow_meV_per_cell": {"Quantum ESPRESSO": 22.07}, "first_hollow's_step_mV": {"VASP": -39.6, "Quantum ESPRESSO": -39.6}}, "r²SCAN+rVV10_structure_in_the_first_hollow": {"cell_A": [[2.8602, -1.6514, 0.0], [2.8602, 1.6514, 0.0], [0.0, 0.0, 24.0]], "fractional_positions": {"Se": "0.0000 0.0000 0.2933; 0.0000 0.0000 0.4323; 0.3333 0.3333 0.5682; 0.3333 0.3333 0.7066", "W": "0.3333 0.3333 0.3628", "Mo": "0.0000 0.0000 0.6375"}}, "run_times": ["rev-vdW-DF2 single point in Quantum ESPRESSO, 3 runs (6 atoms): 278 to 406 s each on 16 vCPUs (AMD EPYC, Intel Xeon)."]}